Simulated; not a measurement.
{"formula": "CaScInGa", "space_group": "P4mm", "property": "relaxed structure and formation energy", "method": {"name": "r²SCAN", "program": "dft", "known_error": "On alloys and other crystals with few anions or none in our tests, it missed measured formation enthalpies by 0.05 eV per atom and volumes by 1.5% on average. Its competing phases and elements may have used any of our builds. Put on one zero, their energies agreed within 0.13 meV per atom in nine of ten, but about one magnetic run in fifty ended in another state."}, "notes": ["A learned potential took the relaxation's first steps, and DFT finished it. No distortion of lower symmetry was looked for, except any that an order of spins or orbitals brings, so the crystal may be unstable against one.", "The hull is built from a list of measured and predicted phases of these elements, in the same method. Most of those were relaxed by a learned potential and then loosely by DFT, which in a few left the potential's cell as it was.", "In our tests the cohesive energies of 22 transition metals missed by 0.4 eV per atom on average, and a compound carries its elements' errors in proportion.", "The states at the Fermi level are averaged over about 0.1 eV.", "Our list of phases has no other structure of this formula, so none was compared."], "values": {"formation_energy_eV_per_atom": -0.543, "energy_above_hull_meV_per_atom": 91, "cohesive_energy_eV_per_atom": 3.38, "band_gap_eV": 0.0, "states_at_fermi_level_per_eV_per_atom": 0.49, "unenhanced_sommerfeld_coefficient_mJ_per_K2_per_mol_of_atoms": 1.16, "density_g_per_cm3": 4.84, "volume_Å3_per_atom": 23.12, "magnetic_order": "none", "dimensions_of_bonding": 3, "is_polar": true, "nearest_neighbours_Å": {"Sc–Ga": 2.91, "Sc–In": 3.09, "Ca–Ga": 3.17}, "neighbours": {"Ca": "4 Ga at 3.17 Å, 4 In at 3.30 Å, 1 Sc at 3.43 Å and 4 Ca at 3.54 Å", "Sc": "4 Ga at 2.91 Å, 4 In at 3.09 Å, 1 Ca at 3.43 Å and 4 Sc at 3.54 Å", "In": "4 Sc at 3.09 Å, 4 Ca at 3.30 Å, 1 Ga at 3.30 Å and 4 In at 3.54 Å", "Ga": "4 Sc at 2.91 Å, 4 Ca at 3.17 Å and 1 In at 3.30 Å"}, "shortest_distances_of_other_pairs_Å": {"Ga–Ga": 3.54}, "lowest_mixture_of_other_formulas": [{"formula": "CaIn", "space_group": "I4/mmm", "share_of_atoms": 0.5, "formation_energy_eV_per_atom": -0.586, "structure_is_from": "the Materials Project"}, {"formula": "ScGa", "space_group": "Cmcm", "share_of_atoms": 0.5, "formation_energy_eV_per_atom": -0.683, "structure_is_from": "the Materials Project"}], "energy_above_that_mixture_meV_per_atom": 91}, "structure": {"cell": {"a": 3.538, "c": 7.391}, "sites": [["Ca", "1a", 0, 0, 0], ["Sc", "1a", 0, 0, 0.4641], ["In", "1b", 0.5, 0.5, 0.7092], ["Ga", "1b", 0.5, 0.5, 0.2626]], "relaxed_in": "r²SCAN", "before_relaxation": {"source": "a calculated one from the Alexandria database", "space_group": "P4mm", "cell": {"a": 3.56, "c": 7.394}, "sites": [["Ca", "1a", 0, 0, 0], ["Sc", "1a", 0, 0, 0.4646], ["In", "1b", 0.5, 0.5, 0.71], ["Ga", "1b", 0.5, 0.5, 0.2612]]}}, "notes_on_the_results": {"notes": ["The formation energy is relative to fcc Ca, hcp Sc (ferromagnetic in r²SCAN, unlike the real metal; the moments lower that metal by about 40 meV per Sc atom), tetragonal In and α-Ga.", "No lower state came from starting with parallel or opposed spins."]}, "run_times": {"relaxation_and_ground_state": ["The learned potential PET-MAD, first guess at the structure, which DFT may not use (4 atoms): 11 s on 4 vCPUs (AMD EPYC).", "r²SCAN single point, 10 runs: from 5 s (4 atoms, 384 k-points, light settings) to 15 s (8 atoms, 192 k-points, spin-polarised, light settings) on 4 vCPUs (Intel Xeon), summing to 90 s.", "r²SCAN relaxation (4 atoms, 432 k-points, 6 steps): 9 s on 4 vCPUs (Intel Xeon).", "r²SCAN relaxation (4 atoms, 2,352 k-points, 6 steps): 13 s on 16 vCPUs (AMD EPYC).", "r²SCAN single point with band energies (4 atoms, 486 k-points, bands at 234 k-points): 13 s on 4 vCPUs (Intel Xeon).", "Together these used 12 vCPU-minutes."]}}